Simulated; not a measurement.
{"formula": "Na3Sc3CrTe8", "space_group": "R-3m", "property": "relaxed structure and formation energy", "method": {"name": "r²SCAN+rVV10", "program": "dft"}, "notes": ["A learned potential took the relaxation's first steps, and DFT finished it. No distortion of lower symmetry was looked for, except any that an order of spins or orbitals brings, so the crystal may be unstable against one.", "The values with spin–orbit coupling rest on a further run, with no atom moved and the spins started along c. All the others leave it out.", "The hull is built from a list of measured and predicted phases of these elements, in the same method. Most of those were relaxed by a learned potential and then loosely by DFT, which in a few left the potential's cell as it was.", "In our tests the cohesive energies of 22 transition metals missed by 0.4 eV per atom on average, and a compound carries its elements' errors in proportion.", "The states at the Fermi level are averaged over about 0.1 eV.", "A label such as Te1 counts that element's sites, in the structure's order.", "Our list of phases has no other structure of this formula, so none was compared.", "r²SCAN+rVV10 can give a metal moments that are too large, or that the real one lacks, and can choose the wrong order."], "structure": {"cell": {"a": 8.145, "c": 22.911}, "sites": [["Na", "9d", 0.5, 0, 0.5], ["Sc", "9e", 0.5, 0, 0], ["Cr", "3a", 0, 0, 0], ["Te", "6c", 0, 0, 0.2588], ["Te", "18h", 0.1607, 0.8393, 0.072]], "relaxed_in": "r²SCAN+rVV10", "before_relaxation": {"source": "a calculated one from the Alexandria database", "space_group": "R-3m", "cell": {"a": 8.165, "c": 23.524}, "sites": [["Na", "9d", 0.5, 0, 0.5], ["Sc", "9e", 0.5, 0, 0], ["Cr", "3a", 0, 0, 0], ["Te", "6c", 0, 0, 0.2598], ["Te", "18h", 0.1594, 0.8406, 0.0704]]}}, "values": {"formation_energy_eV_per_atom": -1.16, "energy_above_hull_meV_per_atom": 44, "cohesive_energy_eV_per_atom": 3.81, "band_gap_eV": 0.0, "states_at_fermi_level_per_eV_per_atom": 0.16, "unenhanced_sommerfeld_coefficient_mJ_per_K2_per_mol_of_atoms": 0.39, "density_g_per_cm3": 4.83, "volume_Å3_per_atom": 29.25, "magnetic_order": "ferromagnetic", "kind_of_order_is_decided_in_this_method": true, "net_moment_μB_per_formula_unit": 2.57, "formation_energy_with_spin_orbit_eV_per_atom": -1.159, "band_gap_with_spin_orbit_eV": 0.0, "states_at_fermi_level_with_spin_orbit_per_eV_per_atom": 0.18, "dimensions_of_bonding": 3, "is_polar": false, "nearest_neighbours_Å": {"Cr–Te": 2.8, "Sc–Te": 2.91, "Na–Te": 3.16}, "neighbours": {"Na": "6 Te (2 at 3.16 and 4 at 3.17 Å) [NaTe₆ octahedron, angles 77 to 103°]", "Sc": "6 Te at 2.91 Å [ScTe₆ octahedron]", "Cr": "6 Te at 2.80 Å [CrTe₆ octahedron]", "Te1": "3 Sc at 2.91 Å and 3 Na at 3.16 Å", "Te2": "1 Cr at 2.80 Å, 2 Sc at 2.91 Å and 2 Na at 3.17 Å"}, "lowest_mixture_of_other_formulas": [{"formula": "NaScTe2", "space_group": "R-3m", "share_of_atoms": 0.8, "formation_energy_eV_per_atom": -1.409, "structure_is_by_analogy": true}, {"formula": "Cr5Te8", "space_group": "C2/m", "share_of_atoms": 0.173, "formation_energy_eV_per_atom": -0.442, "structure_is_from": "the Materials Project"}, {"formula": "Te", "share_of_atoms": 0.027}], "energy_above_that_mixture_meV_per_atom": 44}, "notes_on_the_results": {"notes": ["Through its 6 Te, Na shares edges with 4 Na, 4 Sc and 2 Cr, and corners with 6 Sc. Through its 6 Te, Sc shares edges with 4 Na, 4 Sc and 2 Cr, and corners with 6 Na. Through its 6 Te, Cr shares edges with 6 Na and 6 Sc.", "The formation energy is relative to bcc Na, hcp Sc (ferromagnetic in r²SCAN+rVV10, unlike the real metal; the moments lower that metal by about 40 meV per Sc atom), antiferromagnetic bcc Cr and trigonal Te.", "Its Fermi level lies about 0.6 eV below a gap of about 0.4 eV, with 1 hole between them for every 15 atoms."], "on_the_method": {"known_error": "On compounds with a large volume per atom in our tests, it missed measured formation enthalpies by 0.06 eV per atom and volumes by 1.7% on average. Its competing phases and elements may have used any of our builds. Put on one zero, their energies agreed within 0.13 meV per atom in nine of ten, but about one magnetic run in fifty ended in another state."}}, "run_times": {"relaxation_and_ground_state": ["The learned potential PET-OMat, first guess at the structure, which DFT may not use (15 atoms): 7 s on 4 vCPUs (AMD EPYC).", "r²SCAN+rVV10 single point, 2 runs (15 atoms, spin-polarised): 12 s (3×3×3 k-mesh, light settings) and 20 s (25 k-points) on 4 vCPUs (Intel Xeon).", "r²SCAN+rVV10 single point, 10 runs (spin-polarised): from 4 s (15 atoms, 98 k-points, light settings) to 41 s (30 atoms, 64 k-points, light settings) on 16 vCPUs, summing to 2.5 min.", "r²SCAN+rVV10 relaxation (15 atoms, 108 k-points, spin-polarised, 6 steps): 37 s on 16 vCPUs (Intel Xeon).", "r²SCAN+rVV10 single point (30 atoms, 108 k-points, spin-polarised): 5.6 min on 32 vCPUs (Intel Xeon).", "r²SCAN+rVV10 single point with band energies (15 atoms, 6×6×6 k-mesh, bands at 65 k-points, spin-polarised): 16 s on 16 vCPUs (AMD EPYC).", "r²SCAN+rVV10 single point with density of states (15 atoms, 50 k-points, 400-point k-mesh for the density of states, spin-polarised): 11 s on 16 vCPUs (AMD EPYC).", "r²SCAN+rVV10+SOC single point with density of states (15 atoms, 50 k-points, 400-point k-mesh for the density of states): 77 s on 16 vCPUs (Intel Xeon).", "Together these used 4.3 vCPU-hours."]}}